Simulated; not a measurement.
{"material": "AlN with Mg on 8.33% of the cation sites and Hf on 8.33% of the cation sites, as a (0001) film at -1% biaxial strain", "wanted": "its permittivity, stiffness and piezoelectric constants", "series": ["AlN with 4 Mg on cation sites and 4 X on cation sites, in a cell of 48 formula units, as a film at -1% strain: the element X changes", "AlN with 4 Mg on cation sites and 4 Hf on cation sites, in a cell of 48 formula units, as a film: the strain changes", "AlN with 4 X on cation sites and 4 Hf on cation sites, in a cell of 48 formula units, as a film at -1% strain: the element X changes", "AlN with n Mg on cation sites and n Hf on cation sites, in a cell of 48 formula units, as a film at -1% strain: the number n changes"], "method": "Plane-wave PAW DFT in our DFT code, at 0 K, in a neutral periodic cell of 48 formula units, Al40Mg4Hf4N48, with a smooth cutoff centred at 570 eV (510 in HSE06). Structures were searched with the learned potential PET-MAD, and relaxed on the forces of r²SCAN+rVV10. The cations are in one fixed quasi-random arrangement. The film is a bulk cell with no surfaces, whose plane is held at this strain from the same composition's stress-free wurtzite phase (positive is tensile). Its height is free. Values in r²SCAN, PBEsol and LDA are each relaxed again in that functional, on its own lattice. Gaps are between the last filled and the first empty level on four k-points that include Γ, after a search for lower electronic states, and HSE06's are on the r²SCAN+rVV10 structures. Optical permittivities and Born charges are by perturbation theory, on k-points that our DFT code refines. The ions' harmonic response, the stiffness and the Berry phases are by finite differences on the k-point (¼, ¼, ¼).", "definitions": "Permittivities are relative and at fixed strain, stiffnesses are at fixed field, and piezoelectric constants are the proper ones. All are those of one domain, with no part from moving walls, hopping defects or a change of phase. Axis 3 is c, from a cation to the anion that it bonds along c, and the tensors are averaged about it. d33f = e33/C33 and e31f = e31 − e33·C13/C33 are a clamped film's, kt² = e33²/(e33² + ε₀·ε33·C33), and the sound speed is the longitudinal one at open circuit. Stiffnesses are the slopes of the stress in the strained state, and C13 is that of σ3. The effective polar frequency is that at which one vibration with all the Born charges' strength would give the ions' part of the permittivity. The shifts are means along axis 3, for a field or a strain along it, and linearity is tested only there. Coordinations are Hoppe's effective ones.", "known_errors": ["Mean errors of r²SCAN+rVV10 against measurements at room temperature, with marks that were set beforehand: undoped wurtzites' stiffness, 5% on 15 values (mark 10%); undoped wurtzites' piezoelectric constants, 17% on 6 values (mark 20%); undoped wurtzites' static permittivity, 8% on 5 values (mark 15%); AlScN's stiffness, 5% on 14 values (mark 10%) and 8% on 6 changes with doping (mark 50%); AlScN's piezoelectric constants e, 10% on 11 values (mark 20%) and 22% on 2 changes with doping (mark 50%); AlScN's piezoelectric constants d, 13% on 7 values (mark 30%); d33 in wurtzite alloys other than AlScN, 57% on 4 values (mark 30%), which misses; their gain in d33, 37% on 6 changes with doping (mark 50%); AlN alloys' coupling, 36% on 7 values (mark 30%) and 65% on 2 changes with doping (mark 50%), which misses; AlN alloys' sound speed, 6% on 5 values (mark 7%) and 20% on 3 changes with doping (mark 50%); AlN alloys' static permittivity, 19% on 8 values (mark 20%); wurtzites' optical permittivity, 12% on 11 values (mark 10%) and 37% on 5 changes with doping (mark 50%), which misses.", "For AlN and its alloys alone, the sizes were off by these amounts: static permittivity −35 to +15% (9 values); constants e −13 to +24% (14 values); constants d −22 to +28% (9 values); coupling −4 to +94% (7 values); stiffness −16 to +14% (19 values); optical permittivity −6 to −3% (3 values).", "Most alloys' measured values are films' or resonators', and laboratories differ by up to about half, so that error may not all be the method's. Strained films, GaN's piezoelectric constants and hosts other than AlN, GaN and ZnO weren't checked against measurements.", "Against denser k-meshes, in three alloys, the semilocal permittivities, stiffnesses and e33 moved by 0.2% at most, and the shears' e by under 2%.", "In 8 polar cells VASP, along our DFT code's patterns of shifts, differed on average by 12.6% in the ions' part of ε33, 1.2% in e33 and 0.3% in C33.", "In 12 nitride alloys, the standard deviation between two or three quasi-random arrangements was 0 to 8% in e33, 1 to 12% in d33f and 0 to 5% in ε33."], "phases": {"wurtzite": {"static_permittivity_33": {"r²SCAN+rVV10": 10.46, "r²SCAN": 10.5, "PBEsol": 11.22, "LDA": 10.94}, "static_permittivity_11": {"r²SCAN+rVV10": 8.19, "r²SCAN": 8.2, "PBEsol": 8.73, "LDA": 8.54}, "optical_permittivity_33": {"r²SCAN+rVV10": 4.73, "r²SCAN": 4.71, "PBEsol": 5.18, "LDA": 5.09}, "optical_permittivity_11": {"r²SCAN+rVV10": 4.47, "r²SCAN": 4.46, "PBEsol": 4.87, "LDA": 4.79}, "e33_C_per_m2": {"r²SCAN+rVV10": 1.68, "r²SCAN": 1.63, "PBEsol": 1.76, "LDA": 1.83}, "e31_C_per_m2": {"r²SCAN+rVV10": -0.71, "r²SCAN": -0.69, "PBEsol": -0.74, "LDA": -0.77}, "e15_C_per_m2": {"r²SCAN+rVV10": -0.38, "r²SCAN": -0.37, "PBEsol": -0.4, "LDA": -0.42}, "d33f_pm_per_V": {"r²SCAN+rVV10": 5.06, "r²SCAN": 4.91, "PBEsol": 5.75, "LDA": 5.74}, "e31f_C_per_m2": {"r²SCAN+rVV10": -1.31, "r²SCAN": -1.26, "PBEsol": -1.41, "LDA": -1.48}, "thickness_coupling_kt2_percent": {"r²SCAN+rVV10": 8.4, "r²SCAN": 7.9, "PBEsol": 9.2, "LDA": 9.8}, "C33_GPa": {"r²SCAN+rVV10": 332, "r²SCAN": 332, "PBEsol": 306, "LDA": 319}, "C11_GPa": {"r²SCAN+rVV10": 373, "r²SCAN": 372, "PBEsol": 346, "LDA": 362}, "C12_GPa": {"r²SCAN+rVV10": 154, "r²SCAN": 151, "PBEsol": 149, "LDA": 157}, "C13_GPa": {"r²SCAN+rVV10": 118, "r²SCAN": 116, "PBEsol": 117, "LDA": 124}, "C44_GPa": {"r²SCAN+rVV10": 105, "r²SCAN": 105, "PBEsol": 95, "LDA": 99}, "sound_speed_along_c_km_per_s": {"r²SCAN+rVV10": 9.38, "r²SCAN": 9.37, "PBEsol": 9.07, "LDA": 9.18}, "gap_eV": {"r²SCAN+rVV10": 3.18, "r²SCAN": 3.2, "PBEsol": 2.73, "LDA": 2.73, "HSE06": 3.97}, "lattice_constants_A": {"r²SCAN+rVV10": [3.139, 5.036], "r²SCAN": [3.143, 5.044], "PBEsol": [3.148, 5.043], "LDA": [3.123, 5.002]}, "what_explains_them_in_r²SCAN+rVV10": {"c_over_a": 1.604, "mean_u": 0.3829, "least_and_most_buckling_of_a_column_A": [0.37, 0.66], "volume_per_cation_site_A3": 21.49, "density_g_per_cm3": 4.125, "by_element": {"Al": {"coordination": 4.0, "bond_A": 1.887, "bader_charge_e": 2.5, "born_charge_11_33_e": [2.56, 2.71], "shift_against_N_pm_per_MV_per_cm": 0.22, "shift_against_N_pm_per_percent_of_strain": 0.88}, "Mg": {"coordination": 4.0, "bond_A": 2.041, "bader_charge_e": 1.69, "born_charge_11_33_e": [1.83, 2.04], "shift_against_N_pm_per_MV_per_cm": 0.27, "shift_against_N_pm_per_percent_of_strain": 1.32}, "Hf": {"coordination": 4.0, "bond_A": 2.029, "bader_charge_e": 2.32, "born_charge_11_33_e": [3.53, 3.97], "shift_against_N_pm_per_MV_per_cm": 0.37, "shift_against_N_pm_per_percent_of_strain": 2.15}, "N": {"coordination": 3.9, "bond_A": 1.905, "bader_charge_e": -2.42, "born_charge_11_33_e": [-2.58, -2.76]}}, "mean_stress_in_the_plane_GPa": -4.3, "effective_polar_frequency_11_33_per_cm": [657, 566], "ions'_part_of_the_permittivity_33": {"linear": 5.72, "between fields of ±1 MV/cm": 5.72}, "with_the_ions_clamped": {"e33_C_per_m2": -0.49, "C33_GPa": 451}, "ions'_part_of_e33_C_per_m2": {"linear": 2.17, "between strains of ±0.5%": 2.17}}}}, "changes": {"from": "AlN with Mg on 8.33% of the cation sites and Hf on 8.33% of the cation sites, as a (0001) film at 0% biaxial strain", "the wurtzite phase's static permittivity along c": {"r²SCAN+rVV10": -0.3, "r²SCAN": -0.29, "PBEsol": -0.35, "LDA": -0.34, "methods_agree_on_the_sign": "yes"}, "the wurtzite phase's e33, in C/m²": {"r²SCAN+rVV10": -0.23, "r²SCAN": -0.22, "PBEsol": -0.24, "LDA": -0.25, "methods_agree_on_the_sign": "yes"}, "the wurtzite phase's d33 with its plane clamped, in pm/V": {"r²SCAN+rVV10": -1.2, "r²SCAN": -1.16, "PBEsol": -1.42, "LDA": -1.41, "methods_agree_on_the_sign": "yes"}, "the wurtzite phase's thickness coupling kt², in %": {"r²SCAN+rVV10": -2.7, "r²SCAN": -2.6, "PBEsol": -3.1, "LDA": -3.1, "methods_agree_on_the_sign": "yes"}, "the wurtzite phase's C33, in GPa": {"r²SCAN+rVV10": 27, "r²SCAN": 27, "PBEsol": 28, "LDA": 29, "methods_agree_on_the_sign": "yes"}}, "r²SCAN+rVV10_structure_of_the_wurtzite_phase": {"cell_A": [[9.418, 0.0, 0.0], [0.0, 10.875, 0.0], [0.0, 0.0, 10.072]], "fractional_positions": {"Al": "0.9994 0.9997 0.9979; 0.1658 0.2466 0.9978; 0.0018 0.1615 0.2507; 0.1642 0.4076 0.2490; 0.9990 0.9988 0.5015; 0.1636 0.2450 0.5018; 0.9996 0.1654 0.7498; 0.1643 0.4121 0.7522; 0.0051 0.5024 0.9941; 0.1599 0.7556 0.9955; 0.0017 0.6725 0.2542; 0.1627 0.9251 0.2516; 0.9968 0.5007 0.5085; 0.1607 0.7584 0.5049; 0.0004 0.6684 0.7494; 0.1651 0.9197 0.7504; 0.3327 0.0001 0.9967; 0.5014 0.2483 0.9989; 0.3319 0.1677 0.2493; 0.5010 0.4030 0.2482; 0.5025 0.2429 0.5017; 0.3342 0.1630 0.7500; 0.3324 0.4922 0.0010; 0.4999 0.7555 0.9904; 0.5014 0.9295 0.2544; 0.5029 0.7585 0.5099; 0.4985 0.9195 0.7506; 0.8324 0.2459 0.9927; 0.6663 0.1594 0.2523; 0.6691 0.9981 0.5018; 0.8334 0.2452 0.5060; 0.6651 0.1653 0.7496; 0.8349 0.4162 0.7541; 0.6630 0.4989 0.9903; 0.8386 0.7532 0.9928; 0.8363 0.9234 0.2525; 0.6719 0.4984 0.5128; 0.8369 0.7528 0.5078; 0.6696 0.6694 0.7508; 0.8356 0.9179 0.7508", "Mg": "0.3323 0.0026 0.4995; 0.5011 0.4102 0.7528; 0.3308 0.6696 0.7580; 0.6672 0.0003 0.9965", "Hf": "0.3278 0.6706 0.2286; 0.3326 0.4965 0.4957; 0.8377 0.4128 0.2450; 0.6687 0.6738 0.2490", "N": "0.9991 0.0024 0.1879; 0.1621 0.2472 0.1876; 0.9974 0.1651 0.4397; 0.1489 0.4108 0.4362; 0.9989 0.0027 0.6892; 0.1649 0.2479 0.6908; 0.0000 0.1662 0.9387; 0.1660 0.4137 0.9421; 0.0136 0.5087 0.1860; 0.1507 0.7624 0.1858; 0.9986 0.6640 0.4419; 0.1538 0.9145 0.4348; 0.0003 0.4993 0.6954; 0.1551 0.7570 0.6895; 0.0012 0.6654 0.9384; 0.1650 0.9187 0.9413; 0.3313 0.0022 0.1913; 0.5032 0.2424 0.1901; 0.3317 0.1829 0.4336; 0.5181 0.4111 0.4376; 0.3305 0.9990 0.7011; 0.4994 0.2361 0.6849; 0.3328 0.1680 0.9422; 0.4978 0.4158 0.9551; 0.3330 0.4833 0.1997; 0.5022 0.7681 0.1817; 0.3333 0.6794 0.4379; 0.5115 0.9133 0.4381; 0.3215 0.4946 0.6896; 0.5102 0.7543 0.6932; 0.3297 0.6635 0.9752; 0.4890 0.9137 0.9360; 0.6700 0.9988 0.2006; 0.8342 0.2376 0.1856; 0.6707 0.1652 0.4411; 0.8343 0.4150 0.4479; 0.6699 0.9994 0.6916; 0.8344 0.2511 0.6929; 0.6663 0.1782 0.9345; 0.8364 0.4178 0.9489; 0.6568 0.4968 0.1841; 0.8454 0.7569 0.1860; 0.6687 0.6649 0.4509; 0.8350 0.9143 0.4420; 0.6784 0.5050 0.6961; 0.8353 0.7508 0.6933; 0.6682 0.6678 0.9459; 0.8454 0.9122 0.9356"}}, "run_times": ["one phase's search with PET-MAD, and its r²SCAN+rVV10 relaxations in our DFT code, 2 runs (96 atoms): 154 to 206 s each on 8 vCPUs (AMD EPYC).", "one phase's r²SCAN+rVV10 relaxations in our DFT code as a clamped film, with starts and steps from PET-MAD (96 atoms): 140 s on 8 vCPUs (AMD EPYC).", "r²SCAN+rVV10 relaxations and responses to fields and strains, for 1 phase, in our DFT code (96 atoms): 553 s on 16 vCPUs (AMD EPYC).", "the phases relaxed again in r²SCAN, in our DFT code, with steps from PET-MAD (96 atoms): 91 s on 8 vCPUs (Intel Xeon).", "r²SCAN relaxations and responses to fields and strains, for 1 phase, in our DFT code (96 atoms): 746 s on 16 vCPUs (Intel Xeon).", "the phases relaxed again in PBEsol, in our DFT code, with steps from PET-MAD (96 atoms): 108 s on 8 vCPUs (Intel Xeon).", "PBEsol relaxations and responses to fields and strains, for 1 phase, in our DFT code (96 atoms): 213 s on 16 vCPUs (AMD EPYC).", "the phases relaxed again in LDA, in our DFT code, with steps from PET-MAD (96 atoms): 640 s on 8 vCPUs (Intel Xeon).", "LDA relaxations and responses to fields and strains, for 1 phase, in our DFT code (96 atoms): 1,056 s on 16 vCPUs (Intel Xeon).", "HSE06 single points in our DFT code, with a search for lower electronic states (96 atoms): 289 s on 16 vCPUs (Intel Xeon)."]}